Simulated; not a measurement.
{"formula": "Y2ScSb3", "space_group": "C2/m", "property": "optical response and colour of a metal", "method": {"name": "r²SCAN+rVV10", "program": "dft", "known_error": "In our tests on 21 metals, its reflectance near 633 nm missed the measured one by 4 percentage points in the median, but by 19 to 28 in copper, TiN and AuAl₂, and in an earlier test by 38 in VN."}, "notes": ["The spectrum is that of independent particles, without local fields or spin–orbit coupling. The free electrons' damping isn't calculated, but taken as 0.1 eV. The transitions between bands are smeared by 0.1 eV, and their lifetimes, which would smooth peaks and dips, are left out.", "A reflectance is a flat surface's at normal incidence, and the colour is that of its mirror reflection in daylight. They and ε are means over polarisations. The film is free-standing and has that mean ε, and the sunlight is AM1.5G. The sphere is far smaller than the wavelength, and a value for a range is a mean over photon energy.", "The lowest plasmon is taken as the first energy at which ε₁ rises through zero with an ε₂ under 2, or under 5 if that zero is sharp. The strongest peak of energy loss can lie far higher. Over 8 eV ε₁ often grazes zero, so the plasmon can be many eV wide, and another zero could have counted. Its energy hasn't been tested against measurement."], "structure": {"cell": {"a": 7.445, "b": 12.893, "c": 7.449, "beta": 109.48}, "sites": [["Y", "2a", 0, 0, 0], ["Y", "2d", 0, 0.5, 0.5], ["Y", "4g", 0, 0.3364, 0], ["Sc", "4h", 0, 0.1677, 0.5], ["Sb", "4i", 0.2375, 0, 0.738], ["Sb", "8j", 0.2488, 0.1707, 0.2589]], "relaxed_in": "r²SCAN+rVV10", "starting_structure": "a calculated one from the Alexandria database"}, "values": {"unscreened_plasma_energy_of_free_electrons_eV": 2.4, "polarisation_of_plasmon_and_onset": "none, as they are those of the mean ε", "lowest_plasmon_eV": 15.14, "interband_onset_eV": null, "reflectance_percent": {"450 nm": 40, "550 nm": 41, "633 nm": 41, "650 nm": 42}, "permittivity_at_633_nm": {"ε1": 8.1, "ε2": 13}, "interband_ε2": {"0.5 eV": 3.3, "0.75 eV": 0.73, "1 eV": 12, "1.25 eV": 16, "1.5 eV": 15, "2 eV": 13, "3 eV": 12, "5 eV": 9.2}, "colour_CIELAB": {"L*": 70, "a*": 1, "b*": 1, "C*": 1}, "sunlight_absorbed_by_an_opaque_piece_percent": 58, "daylight_through_a_10_nm_film_percent": 33, "width_of_hyperbolic_range_eV": 0.0, "absorption_of_a_small_sphere_in_water_um2_per_um3": {"400 to 700 nm": 13, "700 to 1350 nm": 4.5}, "mean_interband_ε2_from_800_to_2500_nm": 9.4}, "ground_state": {"method": "r²SCAN+rVV10", "program": "dft", "energy_above_hull_meV_per_atom": 13, "magnetic_order": "none"}, "notes_on_the_results": {"notes": ["The mean ε₁ first rises through zero at 0.58 eV, but with an ε₂ of 4.7 that is too damped to count as a plasmon. With such a loss a zero counts only if its width is under a fifth of its energy, and this one's width is 0.12 eV, which depends on the assumed damping. The lowest zero that is sharp, or has little loss, is the plasmon at 15.14 eV.", "Up to 8 eV, the mean ε₂ of the transitions between bands has a local peak of 16 at 1.3 eV. It is already over 1 at 0.3 eV, the lowest energy that is looked at, so no onset is given. A clear window, in which it stays under 1 just above the plasmon, is looked for only where the plasmon lies under 5 eV.", "Between 0.5 and 5 eV, a small sphere of it in water absorbs with its most prominent peak at 0.55 eV, where its cross-section for each volume is 10 μm² per μm³ and ε is −2.2 + 5.5i for the polarisation that absorbs most. By 5 eV that cross-section has risen further, to 52. The sphere's plasmon needs ε₁ near −3.5 and a small ε₂.", "From 4.74 eV to 4.96 eV, ε₁ is negative for one polarisation and positive for another. But to count as hyperbolic it has to be larger in size than ε₂ in both, and no such range is 0.05 eV wide. Within that stretch it comes nearest at 4.91 eV, where ε is −0.21 + 9.7i at 31° from a and 0.20 + 9.3i at 51° from c."]}, "run_times": {"this_property": ["r²SCAN+rVV10 single point with independent-particle optics (12 atoms, 192 k-points, 96-point k-mesh for the optics, 202 bands, k·p interpolation between the k-points): 60 s on 16 vCPUs (AMD EPYC)."]}}